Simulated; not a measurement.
{"formula": "Zn2Si2As3P", "space_group": "C2", "property": "surface energy and band edges", "of": {"face": "(1 0 0)", "termination": "half a plane of As, with ZnSi at 1.38 Å beneath it as cut"}, "method": {"name": "r²SCAN on a slab, with HSE06 for the band edges that are marked so", "program": "dft", "known_error": "In our tests on ten faces, ionisation energies were on average 0.4 eV off in HSE06 and 0.8 in r²SCAN, and up to 1.1 and 1.7 too low (MgO), and seven faces' affinities 0.3 and 0.4 eV off on average, and up to 0.9 and 1.2; the surface energy is untested."}, "notes": ["The band edges are the crystal's own, and leave out the face's states in the gap.", "The cut leaves half of one plane on each side, and a face that ends in a whole plane can have very different values.", "The slab is bare and stoichiometric. A learned potential (PET-OMat) chose its cut and starting positions, from which r²SCAN relaxed it, with its middle held. A reconstruction may have been missed.", "The remaining notes are on the crystal's structure and ground state.", "The gap in r²SCAN is typically 20 to 30% too narrow, by our tests."], "caution": "Some of these results are doubtful; see the notes after them.", "values": {"surface_energy_J_per_m2": 1.04, "ionisation_energy_eV": 5.48, "electron_affinity_eV": 4.06, "ionisation_energy_hse06_eV": 5.72, "electron_affinity_hse06_eV": 3.93, "gap_at_face_eV": 0.84, "empty_surface_states_below_conduction_bottom_eV": 0.58, "tensile_surface_stress_averaged_over_directions_N_per_m": 1.2, "outer_atoms_move_out_from_slab_middle_A": {"As": 0.12}}, "structure": {"cell": {"a": 12.112, "b": 5.557, "c": 5.537, "beta": 116.85}, "sites": [["Zn", "4c", 0.1212, 0, 0.8621], ["Si", "4c", 0.1232, 0.514, 0.3786], ["As", "2a", 0, 0.2726, 0], ["As", "4c", 0.2499, 0.7599, 0.2611], ["P", "2b", 0, 0.74, 0.5]], "relaxed_in": "r²SCAN", "starting_structure": "a calculated one from the Materials Project", "slab": {"atoms": 64, "thickness_A": 21.6, "surface_cell": {"a": 5.56, "b": 11.07, "gamma": 90.0}}}, "ground_state": {"method": "r²SCAN", "program": "dft", "energy_above_hull_meV_per_atom": 4, "magnetic_order": "none"}, "notes_on_the_results": {"notes": ["Relaxing forms new As–As bonds of 2.53 Å.", "It moves Si atoms by up to 1.0 Å, so the values are of a face that has rearranged, and may no longer end as it was cut.", "The cut breaks 6.5 Si–As (2.36 Å) and 6.5 Zn–As (2.44 to 2.45 Å) bonds per nm², for the two new faces together."]}, "run_times": {"this_property": ["The learned potential PET-OMat, first guess at the structure, which DFT may not use (8 atoms): 10 s on 4 vCPUs (Intel Xeon).", "The learned potential PET-OMat, screening and relaxations of candidate slabs, 3 runs (at most 128 atoms): from 73 s (1 face) to 4.6 min (15 faces) on 16 vCPUs (AMD EPYC), summing to 7.2 min.", "r²SCAN single point, 24 runs: from 17 s (24 atoms, 12 k-points, cell with vacuum) to 6.1 min (80 atoms, 54 k-points, cell with vacuum) on 16 vCPUs (AMD EPYC), summing to 37 min.", "r²SCAN single point, 6 runs: from 13 s (8 atoms, 84 k-points) to 22 s (24 atoms, 4 k-points, cell with vacuum) on 4 vCPUs (AMD EPYC), summing to 1.8 min.", "r²SCAN relaxation in a fixed cell, 9 runs (cell with vacuum): from 23 s (24 atoms, 9 k-points, 5 steps) to 6.1 min (80 atoms, 24 k-points, 6 steps) on 16 vCPUs (AMD EPYC), summing to 14 min.", "r²SCAN single point with band energies, 3 runs (cell with vacuum): from 51 s (40 atoms, 12 k-points, bands at 20 k-points) to 2.4 min (64 atoms, 18 k-points, bands at 18 k-points) on 16 vCPUs (AMD EPYC), summing to 4.2 min.", "r²SCAN single point with band energies, 2 runs (8 atoms, bands at 1 k-point): 10 s (50 k-points) and 13 s (5×5×5 k-mesh) on 4 vCPUs (AMD EPYC).", "HSE06 single point with band energies (8 atoms, 5×5×5 k-mesh, bands at 3 k-points): 41 s on 16 vCPUs (AMD EPYC).", "HSE06 single point, 4 runs (cell with vacuum): from 2.4 min (24 atoms, 4 k-points) to 70 min (48 atoms, 8 k-points) on 16 vCPUs (AMD EPYC), summing to 91 min.", "Together these used 41 vCPU-hours.", "These runs were for 6 cuts of its faces together."]}}